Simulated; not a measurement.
{"property": "core-level binding energies and their shifts (XPS)", "surface": "Si(100)-(2×1), with one H on each dimer atom", "species": "What this step leaves on the surface.", "step": "Ligand exchange on a hydrogen-ended face, on Si(100)-(2×1), with one H on each dimer atom: SiH₂I₂ binds at Si–H and loses I as HI", "equation": "Si–H* + SiH₂I₂ → Si–SiH₂I* + HI", "notation": "A star marks what is bound to the surface.", "molecules": ["SiH₂I₂, diiodosilane", "HI, hydrogen iodide"], "structure_from": "r²SCAN+rVV10 in our DFT code relaxed it, after a search with a learned potential. In that functional the step's energy is +0.43 eV, where a negative one is downhill. That doesn't show that the step occurs, and the product may have lower forms.", "series": ["Core levels after a step on several surfaces: SiH₂I₂ binds at X–H and loses I as HI, changing the surface", "Core levels after a step on Si(100)-(2×1), with one H on each dimer atom: SiH₂L₂ binds at Si–H and loses L as HL, changing the ligand L", "Core levels after a step on Si(100)-(2×1), with one H on each dimer atom: a precursor of Si binds at Si–H and loses I as HI, changing the rest of the precursor"], "slab": "The slab was cut from the bulk crystal, with 7 atomic layers and an H-capped back. The lowest 2 layers and their H are held. Here its cell has 57 Si, 25 H and I in all, on 1.18 nm², which makes 0.85 of the added species per nm². This is the flat monohydride, whereas a wafer that was last cleaned in HF is rougher and richer in H.", "definition": "A binding energy is the energy that takes one electron out of that atom's core shell, with the other electrons relaxed and the nuclei held, as in the main line of an X-ray photoelectron spectrum (XPS). It counts from the clean face's vacuum level, with the substrate's own lines held where they are on the clean face, as spectra are aligned in practice. A measured spectrum counts from the sample's Fermi level, and so lies several eV lower, so it's the distances between the lines here, the substrate's included, that compare with one. A shift is this line less the other, so that a positive one is a higher binding energy. Its initial-state part is the change in the depth of the shell's Kohn–Sham level without a hole, and its final-state part is the rest, which is negative where the hole is better screened. Satellites, multiplets and vibrations are left out.", "method": "Plane-wave PAW DFT in VASP 6.6.1, in r²SCAN, HSE06 and PBEsol, all on that one structure, with a cutoff of 450 eV, real-space projectors, Gaussian smearing of 0.05 eV, a shifted 2×2 mesh, and the Coulomb kernel cut off across the vacuum. The PAW files are Si_GW, H and I. Each energy is the difference of two self-consistent total energies, with and without the hole (ΔSCF). The hole is spherical and has no spin, and the rest of the core is frozen. The runs have no spin. The electron leaves the slab. Our own classical correction turns the thin slab, with a hole in every cell, into a thick solid with one hole. It treats the hole as a charge in a layered dielectric (after Komsa and Pasquarello, Phys. Rev. Lett. 110, 095505, 2013), whose permittivity is the slab's own answer to a field in r²SCAN. With a hole the bands' fillings are held, with few or no empty bands, so VASP's warnings of too few bands and of their order are expected. The energy is minimised until a step gains under 3 meV, or for at most 16 steps (twice, if those still gain over 30), in PBEsol from the ground state's orbitals, and then in each other functional from the last one's. That aims at the state which grows out of the ground state, though where the hole pulls an empty level down, electrons can drift into it. HSE06 took one point of that mesh, plus r²SCAN's change from there to the whole mesh. Charges are Bader's, from critic2, and count the hole's own. They're only a rough guide to a shift, since a hole makes its atom's basin swell, and the border between two atoms of one element moves easily. So a species' gain of Bader electrons overstates what the hole draws from the slab, most of all where its atom is bonded to the surface. A bond here is a distance within about 0.4 Å of the sum of two covalent radii. For H that is 0.3 Å, so a line's fragment may be named without an H that bridges to the surface.", "scale": "The calculation gives only differences, so each functional is made to match one measured line of each element, which no shift depends on: Si 2p3/2 at 107.1 eV in SiH4 gas (our estimate from the 107.3 eV that Ozaki et al., 2016 give for Si 2p, which we take for the doublet's centre); I 3d5/2 at 627.56 eV in HI gas (as given by Beach, 1985).", "known_errors": "Our lab check was on bare and ended faces of Si, Ge, diamond and SiC, small organic molecules on Si and Ge, and bare III–V faces. r²SCAN missed 31 measured shifts between two lines of one element in one sample by 0.12 eV on average, or 25% of their mean size (HSE06 by 0.12 eV and PBEsol by 0.14 eV), and by 0.6 at most, and had the right sign in 24 of the 25 of 0.2 eV or more. It missed 6 distances between lines of unlike elements by 0.17 eV on average, or 0.06% (HSE06 by 0.16 eV and PBEsol by 0.24 eV), and by 0.3 at most. In a change of those from one species or surface to another it missed by 0.23 eV, or 25% of the changes' mean size. That met our own marks. It had no case like this one, with such a species on this sort of substrate, so these values' errors may be larger. On the molecules by which we chose the PAW files, r²SCAN's shifts differed on average from those of all-electron PySCF, whose whole core relaxes, by 0.18 eV for Si (7%; 6 molecules; 0.11 eV in the final-state part alone) and 0.05 eV for I (1%; 3 molecules; 0.32 eV in the final-state part alone). In tests on a few insulators and semiconductors, a line moved by 0.03 eV on average and 0.16 at most with the holes twice as far apart, at the same coverage (21 holes, in PBEsol); by 0.03 eV on average and 0.10 at most with a thicker slab (9 holes, in PBEsol); by 0.01 eV on average and 0.08 at most with a finer k-mesh (15 holes, in PBEsol); by 0.03 eV on average and 0.13 at most with a cutoff of 600 eV and exact projectors (9 holes, in r²SCAN). No shift of a surface species from a free molecule was checked against measurements, and such a one also has the error of the face's vacuum level. The lines are for this coverage, and include the field of the species in the other cells. In three PBEsol tests outside metals, a quarter of the coverage moved a line by 0.14 to 0.37 eV, or 14 to 27% of the species' change to the vacuum level. A line also depends on its structure: bonds 0.02 Å shorter moved one molecule's Hf 4f by 0.22 eV.", "substrate": {"about": "Its own lines are of a hole on one atom near the clean slab's middle, which is only 4 Å under its outermost atoms, moved by their initial-state shifts to the mean of that element's atoms there.", "binding_energy_eV": {"Si 2p3/2": {"r²SCAN": 103.85, "HSE06": 103.91, "PBEsol": 103.99}}, "standard_deviation_of_those_atoms'_levels_in_r²SCAN_eV": {"Si": 0.17}, "electronic_permittivity_in_the_slab's_middle_in_r²SCAN": 11.2, "change_of_the_vacuum_level_from_the_clean_face's_in_r²SCAN_eV": 0.12}, "lines": [{"line": "Si 2p3/2", "atom": "Si1", "which_is": "Si in H2ISi, bonded to 2 H and I, and to Si of the surface", "atoms_like_it_with_itself": 1, "bond_lengths_ang": {"H": [1.48, 1.48], "I": [2.46], "surface Si": [2.34]}, "height_over_the_clean_face's_outermost_heavy_atom_ang": 2.3, "binding_energy_eV": {"r²SCAN": 105.37, "HSE06": 105.42, "PBEsol": 105.34}, "shifts": [{"from": "the substrate's own line", "eV": {"r²SCAN": 1.52, "HSE06": 1.51, "PBEsol": 1.35}, "initial-state_part_in_r²SCAN_eV": 0.64, "final-state_part_in_r²SCAN_eV": 0.88}, {"from": "free SiH2I2's Si bonded to 2 H and 2 I", "eV": {"r²SCAN": -2.65, "HSE06": -2.65, "PBEsol": -2.62}, "initial-state_part_in_r²SCAN_eV": -0.93, "final-state_part_in_r²SCAN_eV": -1.72}], "in_r²SCAN": {"bader_charge_without_and_with_the_hole_e": [1.69, 0.57], "species'_gain_of_bader_electrons_with_the_hole": 0.73, "correction_for_the_hole's_images_already_included_eV": 2.79}}, {"line": "I 3d5/2", "atom": "I2", "which_is": "I in H2ISi, bonded to Si", "atoms_like_it_with_itself": 1, "bond_lengths_ang": {"Si": [2.46]}, "height_over_the_clean_face's_outermost_heavy_atom_ang": 2.7, "binding_energy_eV": {"r²SCAN": 624.78, "HSE06": 624.78, "PBEsol": 624.78}, "shifts": [{"from": "free SiH2I2's I bonded to Si", "eV": {"r²SCAN": -1.86, "HSE06": -1.87, "PBEsol": -1.87}, "initial-state_part_in_r²SCAN_eV": -0.29, "final-state_part_in_r²SCAN_eV": -1.57}], "in_r²SCAN": {"bader_charge_without_and_with_the_hole_e": [-0.56, 0.1], "species'_gain_of_bader_electrons_with_the_hole": 0.48, "correction_for_the_hole's_images_already_included_eV": 2.87}}, {"line": "Si 2p3/2", "atom": "Si3", "which_is": "surface Si bonded to 3 Si, and to Si of the species", "atoms_like_it_with_itself": 1, "bond_lengths_ang": {"Si": [2.36, 2.36, 2.41], "species Si": [2.34]}, "height_over_the_clean_face's_outermost_heavy_atom_ang": 0.0, "binding_energy_eV": {"r²SCAN": 104.01, "HSE06": 104.09, "PBEsol": 104.14}, "shifts": [{"from": "the substrate's own line", "eV": {"r²SCAN": 0.16, "HSE06": 0.17, "PBEsol": 0.15}, "initial-state_part_in_r²SCAN_eV": 0.04, "final-state_part_in_r²SCAN_eV": 0.12}], "in_r²SCAN": {"bader_charge_without_and_with_the_hole_e": [-0.02, -1.5], "correction_for_the_hole's_images_already_included_eV": 2.47}}], "agreement_of_the_functionals": {"shifts_whose_sign_they_agree_on": 4, "shifts_whose_sign_they_disagree_on": 0, "their_mean_span": "0.06 eV, or 4% of the shifts' mean size"}, "clean_face's_top_atoms'_binding_energies_in_r²SCAN_eV": ["Si bonded to H and 3 Si, 0.0 Å deep: 104.12", "Si bonded to 4 Si, 1.2 Å deep: 103.87"], "structure": {"about": "In Å, with z along the outward normal. The atoms with lines are numbered, and the rest of the species and the slab's nearest atoms follow.", "cell_ang": [[10.872, 0.0, 0.0], [0.0, 10.872, 0.0], [0.0, 0.0, 22.0]], "atoms": ["Si1 0.00 0.00 0.00", "I2 -0.40 2.40 0.39", "Si3 0.29 -0.48 -2.27", "H -1.12 -0.74 0.63", "H 1.25 -0.32 0.73", "Si -1.53 -1.39 -3.47", "Si 1.21 1.33 -3.48", "Si 1.98 -2.19 -2.30", "H 2.35 -2.56 -0.90", "H -2.85 -2.81 -0.87", "H -3.21 2.90 -0.86", "H 2.66 2.64 -0.87", "H -0.37 5.65 -0.86", "Si 2.48 0.05 -4.98", "Si -0.25 -2.67 -4.98"]}, "run_times": ["the ground state of a slab in VASP, in PBEsol and then r²SCAN, with its answer to a field (83 atoms): 396 s on 16 vCPUs (AMD EPYC).", "the ground state of a slab in VASP, in PBEsol and then r²SCAN and then HSE06 (83 atoms): 558 s on 16 vCPUs (AMD EPYC).", "a core hole of a slab in VASP, in PBEsol and then r²SCAN, 3 runs (83 atoms): 233 to 291 s each on 16 vCPUs (AMD EPYC, Intel Xeon).", "a core hole of a slab in VASP, in PBEsol and then r²SCAN and then HSE06, 3 runs (83 atoms): 314 to 337 s each on 16 vCPUs (AMD EPYC)."]}